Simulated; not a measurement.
{"formula": "Cu2MgGeSe4", "space_group": "I-42m", "property": "surface energy and band edges", "of": {"face": "(1 0 1)", "terminations": ["half a plane of Se, with Mg at 0.67 Å beneath it as cut", "half a plane of Se, with Cu at 0.60 Å beneath it as cut"]}, "method": {"name": "r²SCAN on a slab", "program": "dft"}, "notes": ["The cut leaves half of one plane on each side, and a face that ends in a whole plane can have very different values.", "The cut breaks 5.6 Cu–Se (2.41 Å), 4.2 Mg–Se (2.59 Å) and 1.4 Ge–Se (2.40 Å) bonds per nm², for the two new faces together.", "The slab's two sides differ, so its energy and stress are their means, and any pair of numbers is in the order of the terminations.", "The slab is bare and stoichiometric. A learned potential (PET-OMat) chose its cut.", "The remaining notes are on the crystal's structure and ground state.", "r²SCAN puts Cu's and Ag's filled d levels too high, so such a compound's gap is typically 0.6 to 1.1 eV too narrow, and can close."], "caution": "Some of these results are doubtful; see the notes after them.", "values": {"mean_surface_energy_J_per_m2": null, "ionisation_energy_eV": null, "electron_affinity_eV": null}, "structure": {"cell": {"a": 5.72, "c": 11.06}, "sites": [["Cu", "4d", 0, 0.5, 0.25], ["Mg", "2a", 0, 0, 0], ["Ge", "2b", 0, 0, 0.5], ["Se", "8i", 0.2357, 0.2357, 0.3678]], "relaxed_in": "r²SCAN", "starting_structure": "a calculated one, made by putting other elements into a structure from the Materials Project or the Crystallography Open Database and relaxing it with the learned potential PET-OMat", "slab": {"atoms": 64, "thickness_A": 20.3, "surface_cell": {"a": 6.85, "b": 10.6, "gamma": 101.3}}}, "ground_state": {"method": "r²SCAN", "program": "dft", "energy_above_hull_meV_per_atom": 18, "magnetic_order": "none"}, "notes_on_the_results": {"notes": ["As cut, the slab has an electric field inside, from a polar cut or from charge that passes between its sides, and it wasn't relaxed. Another termination of this face needn't have one. Such a field tilts a slab's levels, and makes its energy depend on its thickness. So its figures are unreliable, and none is given as a value."], "on_the_method": {"known_error": "None applies, since it gives no value."}}, "run_times": {"this_property": ["The learned potential PET-OMat, first guess at the structure, which DFT may not use (8 atoms): 10 s on 4 vCPUs (AMD EPYC).", "The learned potential PET-OMat, screening and relaxations of candidate slabs, 4 runs (at most 128 atoms): from 47 s (1 face) to 3.7 min (13 faces) on 16 vCPUs (Intel Xeon), summing to 6.7 min.", "r²SCAN relaxation in a fixed cell (24 atoms, 16 k-points, cell with vacuum, 5 steps): 69 s on 4 vCPUs (Intel Xeon 6975P-C).", "r²SCAN single point, 2 runs: 18 s (8 atoms, 175 k-points) and 38 s (24 atoms, 25 k-points, cell with vacuum) on 4 vCPUs.", "r²SCAN relaxation in a fixed cell, 10 runs (cell with vacuum): from 26 s (32 atoms, 16 k-points, 2 steps) to 3.9 min (64 atoms, 12 k-points, 7 steps) on 16 vCPUs (AMD EPYC), summing to 12 min.", "r²SCAN single point, 23 runs: from 16 s (48 atoms, 6 k-points, cell with vacuum) to 4.1 min (64 atoms, 48 k-points, cell with vacuum) on 16 vCPUs (AMD EPYC), summing to 32 min.", "r²SCAN single point, 10 runs: from 17 s (24 atoms, 9 k-points, cell with vacuum) to 3.1 min (8 atoms, 1,120 k-points) on 4 vCPUs (AMD EPYC), summing to 11 min.", "r²SCAN single point with band energies, 4 runs (cell with vacuum): from 41 s (32 atoms, 25 k-points, bands at 28 k-points) to 3.1 min (64 atoms, 15 k-points, bands at 17 k-points) on 16 vCPUs (AMD EPYC), summing to 7.3 min.", "r²SCAN single point with band energies, 2 runs (8 atoms, bands at 1 k-point): 7 s (75 k-points) and 9 s (5×5×5 k-mesh) on 4 vCPUs (AMD EPYC).", "HSE06 single point with band energies (8 atoms, 75 k-points, bands at 1 k-point): 19 s on 16 vCPUs (AMD EPYC).", "HSE06 single point, 5 runs (cell with vacuum): from 58 s (24 atoms, 9 k-points) to 5.0 min (48 atoms, 6 k-points) on 16 vCPUs (AMD EPYC), summing to 12 min.", "Together these used 20 vCPU-hours.", "These runs were for 7 cuts of its faces together."]}}